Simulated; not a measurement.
{"formula": "Ba2MnNbO6", "space_group": "I4/mmm", "property": "Bader charges", "method": {"name": "r²SCAN+U (U = 1.7 eV on Mn), with Bader's analysis of the density", "program": "our DFT code", "known_error": "In our tests on over 100 crystals, our DFT code's and VASP's mean charges of an element differed by 0.01 e in the median, and by about 0.3 e at most, in perchlorates, where our DFT code's match a calculation with all the electrons."}, "notes": ["A Bader charge is not an oxidation state: in a salt it's usually smaller, and in an alloy it also counts how the atoms share the space.", "Our own script averages the atoms' charges, and gives any maximum of the density on a bond between two like atoms of a non-metal or metalloid to those atoms.", "The remaining notes are on the crystal's structure and ground state.", "In our tests on oxides, the gap in r²SCAN with a U missed measured ones by 0.5 eV on average, and was about as often too wide as too narrow.", "r²SCAN+U can choose the wrong magnetic order, or give one to a crystal that really has none.", "With a U, an order of the d orbitals can distort a crystal far more than it really does."], "values": {"mean_charges_e": {"Ba": 1.59, "Mn": 1.84, "Nb": 2.81, "O": -1.3}, "mean_basin_volumes_Å3": {"Ba": 21.1, "Mn": 8.1, "Nb": 8.8, "O": 12.6}}, "structure": {"cell": {"a": 5.599, "c": 8.59}, "sites": [["Ba", "4d", 0, 0.5, 0.25], ["Mn", "2a", 0, 0, 0], ["Nb", "2b", 0, 0, 0.5], ["O", "4e", 0, 0, 0.2709], ["O", "8h", 0.2457, 0.2457, 0]], "relaxed_in": "r²SCAN+U (U = 1.7 eV on Mn)", "starting_structure": "a calculated one from the Materials Project"}, "ground_state": {"method": "r²SCAN+U", "program": "our DFT code", "energy_above_hull_meV_per_atom": 1, "magnetic_order": "antiferromagnetic"}, "notes_on_the_results": {"notes": ["The remaining notes are on the crystal's structure and ground state.", "The crystal's relaxation began in space group Fm-3m with 10 atoms in the primitive cell, and didn't keep that symmetry."]}, "run_times": {"this_property": ["Our DFT code, r²SCAN+U single point with Bader charges (20 atoms, 192 k-points, spin-polarised): 1.9 min on 16 vCPUs (Intel Xeon)."]}}